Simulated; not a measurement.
{"formula": "Ta4AlC3", "space_group": "P6_3/mmc", "property": "relaxed structure and ground state", "method": {"name": "HSEsol", "program": "dft", "in_general": "The crystal is relaxed with density functional theory in a plane-wave PAW code, using HSEsol, a hybrid of PBEsol with a quarter of exact exchange at short range, with spin. DFT starts from a learned potential's guess (PET-MAD or PET-OMat) where that lies near the starting structure, and from the starting structure too where the guess goes far. A few collinear magnetic orders are tried wherever a moment survives, and the relaxation keeps the starting symmetry unless such an order lowers it. All this is at 0 K, for perfectly ordered crystals, without zero-point energy, spin–orbit coupling, a Hubbard U or long-range dispersion forces. Here r²SCAN relaxes each crystal first and searches its magnetic orders. HSEsol then relaxes it again on a coarser k-mesh, and its energy is corrected to the usual mesh by the change that r²SCAN shows between the two. In HSE06, where we tested it, that leaves an error of about 2 meV per atom in an insulator, and up to 20 in a metal. Where both functionals give a crystal no moments and a gap of over 0.15 eV, and r²SCAN shows that the coarser mesh displaces its structure, that is corrected in the same way.", "caveats": ["HSEsol keeps HSE06's screening length, which HSE06's authors chose partly by its agreement with 13 solids' measured band gaps.", "Two forms have this group. This is α, of the Ti₄AlN₃ type, and β is calculated apart."]}, "notes": ["HSEsol began from r²SCAN's result, and ran on a coarser k-mesh. Its energy is corrected to the usual mesh by the change that r²SCAN shows between the two, which in a metal leaves it uncertain by 5 to 20 meV per atom."], "structure": {"cell": {"a": 3.103, "c": 23.988}, "sites": [["Ta", "4e", 0, 0, 0.1571], ["Ta", "4f", "1/3", "2/3", 0.0552], ["Al", "2c", "1/3", "2/3", 0.25], ["C", "2a", 0, 0, 0], ["C", "4f", "1/3", "2/3", 0.6078]], "relaxed_in": "HSEsol", "starting_structure": "a measured one from the Crystallography Open Database", "before_relaxation": {"space_group": "P6_3/mmc", "cell": {"a": 3.112, "c": 24.111}, "sites": [["Ta", "4e", 0, 0, 0.158], ["Ta", "4f", "1/3", "2/3", 0.0548], ["Al", "2c", "1/3", "2/3", 0.25], ["C", "2a", 0, 0, 0], ["C", "4f", "1/3", "2/3", 0.6079]]}}, "values": {"volume_Å3_per_atom": 12.5, "density_g_per_cm3": 13.06, "formation_energy_eV_per_atom": -0.74, "band_gap_eV": 0.0, "magnetic_order": "none"}, "measured": ["Measured at an unlisted temperature: a = 3.112 Å and c = 24.111 Å (Etzkorn et al., Inorganic Chemistry, 2007; COD 4307746). The relaxed volume is 1.1% smaller. In the measured cell, the relaxed fractional coordinates put every atom within 0.03 Å of its measured place."], "notes_on_the_results": {"notes": ["Relaxed Ta₄AlC₃: space group P6_3/mmc, 16 atoms in the primitive cell, 12.50 Å³ per atom, 13.06 g/cm³", "Neighbours: Ta1 has 3 C at 2.15 Å, 3 Al at 2.86 Å and 9 Ta (3 at 3.03 and 6 at 3.10 Å). Ta2 has 6 C (3 at 2.19 and 3 at 2.23 Å) and 12 Ta (3 at 3.03, 6 at 3.10 and 3 at 3.20 Å) [TaC₆ octahedron]. Al has 6 Ta at 2.86 Å and 6 Al at 3.10 Å [anticuboctahedron]. C1 has 6 Ta at 2.23 Å. C2 has 6 Ta (3 at 2.15 and 3 at 2.19 Å).", "Formation energy: −0.740 eV per atom, from bcc Ta (space group Im-3m), fcc Al (space group Fm-3m) and graphite (space group P6_3/mmc).", "Magnetism: no moments. No lower state with moments came from a search in r²SCAN, or from a start with high spins in HSEsol.", "r²SCAN had relaxed the crystal to 12.78 Å³ per atom.", "Band gap (HSEsol): none, so it is a metal."]}, "run_times": {"this_calculation": ["r²SCAN single point, 6 runs (16 atoms): from 3 s (64 k-points) to 54 s (242 k-points, spin-polarised, light settings) on 4 vCPUs, summing to 2.3 min.", "r²SCAN single point (16 atoms, 768 k-points): 3 s on 16 vCPUs (AMD EPYC).", "r²SCAN relaxation (16 atoms, 288 k-points, 6 steps): 35 s on 16 vCPUs (AMD EPYC).", "HSEsol single point, 3 runs (16 atoms, 64 k-points): from 42 s to 2.0 min (both of those: spin-polarised) on 16 vCPUs, summing to 4.0 min.", "HSEsol relaxation (16 atoms, 64 k-points, 6 steps): 2.0 min on 16 vCPUs (AMD EPYC).", "Together these used 1.9 vCPU-hours."]}}